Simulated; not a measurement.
{"formula": "Nb2FeRh9", "space_group": "P4/mmm", "property": "relaxed structure and formation energy", "method": {"name": "r²SCAN", "program": "dft", "known_error": "On magnetic metals in our tests, it missed measured formation enthalpies by 0.08 eV per atom and volumes by 2% on average. Its competing phases and elements may have used any of our builds. Put on one zero, their energies agreed within 0.13 meV per atom in nine of ten, but about one magnetic run in fifty ended in another state."}, "notes": ["A learned potential took the relaxation's first steps, and DFT finished it. No distortion of lower symmetry was looked for, except any that an order of spins or orbitals brings, so the crystal may be unstable against one.", "The hull is built from a list of measured and predicted phases of these elements, in the same method. Most of those were relaxed by a learned potential and then loosely by DFT, which in a few left the potential's cell as it was.", "In our tests the cohesive energies of 22 transition metals missed by 0.4 eV per atom on average, and a compound carries its elements' errors in proportion.", "The states at the Fermi level are averaged over about 0.1 eV.", "A label such as Rh1 counts that element's sites, in the structure's order.", "The formation energy is relative to bcc Nb, ferromagnetic bcc Fe and fcc Rh.", "Our list of phases has no other structure of this formula, so none was compared.", "r²SCAN puts the magnetic metals Cr, Fe and Co too low in energy beside many of their compounds, so one that has been made can seem unstable, most of all where that element is among its competing phases. In our tests, the formation energies of CoSb, Co₂P, Zr₂Co, HfCo₂, FeGe, FeSi and Cr₃Si lay about 0.1 to 0.2 eV per atom above measured ones, but those of Pt's alloys with Cr or Fe (CrPt₃, FePt, FePt₃ and Fe₃Pt) lay about as far below.", "r²SCAN can give a metal moments that are too large, or that the real one lacks, and can choose the wrong order."], "caution": "Some of these results are doubtful; see the notes after them.", "values": {"formation_energy_eV_per_atom": -0.417, "energy_above_hull_meV_per_atom": 12, "cohesive_energy_eV_per_atom": 5.96, "band_gap_eV": 0.0, "states_at_fermi_level_per_eV_per_atom": 0.61, "unenhanced_sommerfeld_coefficient_mJ_per_K2_per_mol_of_atoms": 1.43, "density_g_per_cm3": 11.42, "volume_Å3_per_atom": 14.15, "magnetic_order": "ferromagnetic", "kind_of_order_is_decided_in_this_method": false, "net_moment_μB_per_formula_unit": 4.02, "dimensions_of_bonding": 3, "is_polar": false, "nearest_neighbours_Å": {"Fe–Rh": 2.69, "Rh–Rh": 2.69, "Nb–Rh": 2.7}, "neighbours": {"Nb": "12 Rh (4 at 2.70, 4 at 2.72 and 4 at 2.75 Å) [cuboctahedron]", "Fe": "12 Rh (8 at 2.69 and 4 at 2.72 Å) [cuboctahedron]", "Rh1": "8 Rh at 2.69 Å and 4 Fe at 2.72 Å [cuboctahedron]", "Rh2": "8 Rh at 2.72 Å and 4 Nb at 2.75 Å [cuboctahedron]", "Rh3": "4 Nb at 2.72 Å and 8 Rh (4 at 2.72 and 4 at 2.73 Å) [cuboctahedron]", "Rh4": "2 Fe at 2.69 Å, 8 Rh (2 at 2.69, 4 at 2.72 and 2 at 2.73 Å) and 2 Nb at 2.70 Å [cuboctahedron]"}, "shortest_distances_of_other_pairs_Å": {"Nb–Fe": 3.78, "Nb–Nb": 3.84, "Fe–Fe": 3.84}, "lowest_mixture_of_other_formulas": [{"formula": "NbRh3", "space_group": "P6_3/mmc", "share_of_atoms": 0.667, "formation_energy_eV_per_atom": -0.582, "structure_is_from": "the Materials Project"}, {"formula": "FeRh7", "space_group": "Fm-3m", "share_of_atoms": 0.222, "formation_energy_eV_per_atom": -0.065, "structure_is_from": "Alexandria"}, {"formula": "FeRh", "space_group": "Pm-3m", "share_of_atoms": 0.111, "formation_energy_eV_per_atom": -0.235, "structure_is_from": "the Materials Project"}], "energy_above_that_mixture_meV_per_atom": 12}, "structure": {"cell": {"a": 3.845, "c": 11.487}, "sites": [["Nb", "2g", 0, 0, 0.3289], ["Fe", "1a", 0, 0, 0], ["Rh", "1c", 0.5, 0.5, 0], ["Rh", "2e", 0, 0.5, 0.5], ["Rh", "2h", 0.5, 0.5, 0.3324], ["Rh", "4i", 0, 0.5, 0.1635]], "relaxed_in": "r²SCAN", "before_relaxation": {"source": "a calculated one from the Alexandria database", "space_group": "P4/mmm", "cell": {"a": 3.879, "c": 11.596}, "sites": [["Nb", "2g", 0, 0, 0.3293], ["Fe", "1a", 0, 0, 0], ["Rh", "1c", 0.5, 0.5, 0], ["Rh", "2e", 0, 0.5, 0.5], ["Rh", "2h", 0.5, 0.5, 0.3318], ["Rh", "4i", 0, 0.5, 0.1628]]}}, "notes_on_the_results": {"notes": ["The magnetic order is undecided, since the lowest states are too close to rank with confidence."]}, "run_times": {"relaxation_and_ground_state": ["The learned potential PET-OMat, first guess at the structure, which DFT may not use (12 atoms): 9 s on 4 vCPUs (AMD EPYC).", "r²SCAN single point, 3 runs (12 atoms): from 11 s (256 k-points, light settings) to 19 s (256 k-points, spin-polarised, light settings) on 4 vCPUs (AMD EPYC), summing to 44 s.", "r²SCAN single point, 9 runs (spin-polarised): from 11 s (12 atoms, 486 k-points) to 53 s (48 atoms, 64 k-points, light settings) on 16 vCPUs, summing to 3.1 min.", "r²SCAN relaxation, 2 runs (12 atoms, spin-polarised): 15 s (256 k-points, 5 steps) and 17 s (486 k-points, 4 steps) on 16 vCPUs (AMD EPYC).", "r²SCAN single point with band energies (12 atoms, 648 k-points, bands at 126 k-points, spin-polarised): 21 s on 16 vCPUs (AMD EPYC).", "Together these used 67 vCPU-minutes."]}}